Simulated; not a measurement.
{"formula": "Mg2IrB6", "space_group": "Pbam", "property": "optical response and colour of a metal", "method": {"name": "r²SCAN", "program": "dft", "known_error": "In our tests on 21 metals, its reflectance near 633 nm missed the measured one by 4 percentage points in the median, but by 19 to 28 in copper, TiN and AuAl₂, and in an earlier test by 38 in VN."}, "notes": ["The spectrum is that of independent particles, without local fields or spin–orbit coupling. The free electrons' damping isn't calculated, but taken as 0.1 eV. The transitions between bands are smeared by 0.1 eV, and their lifetimes, which would smooth peaks and dips, are left out.", "A reflectance is a flat surface's at normal incidence, and the colour is that of its mirror reflection in daylight. They and ε are means over polarisations. The film is free-standing and has that mean ε, and the sunlight is AM1.5G. The sphere is far smaller than the wavelength, and a value for a range is a mean over photon energy."], "caution": "Some of these results are doubtful; see the notes after them.", "values": {"unscreened_plasma_energy_of_free_electrons_eV": null, "polarisation_of_plasmon_and_onset": "none, as they are those of the mean ε", "lowest_plasmon_eV": null, "interband_onset_eV": 0.5, "reflectance_percent": {"450 nm": 39, "550 nm": 43, "633 nm": 40, "650 nm": 40}, "permittivity_at_633_nm": {"ε1": 16, "ε2": 8.6}, "interband_ε2": {"0.5 eV": 0.98, "0.75 eV": 2.2, "1 eV": 2.6, "1.25 eV": 4.2, "1.5 eV": 7.0, "2 eV": 9.0, "3 eV": 10, "5 eV": 10}, "colour_CIELAB": {"L*": 71, "a*": -3, "b*": 3, "C*": 4}, "sunlight_absorbed_by_an_opaque_piece_percent": 61, "daylight_through_a_10_nm_film_percent": 32, "width_of_hyperbolic_range_eV": 0.0, "absorption_of_a_small_sphere_in_water_um2_per_um3": {"400 to 700 nm": 8.3, "700 to 1350 nm": 1.8}, "mean_interband_ε2_from_800_to_2500_nm": 3.4}, "structure": {"cell": {"a": 8.836, "b": 11.073, "c": 3.447}, "sites": [["Mg", "4g", 0.055, 0.1273, 0], ["Mg", "4g", 0.1749, 0.4142, 0], ["Ir", "4g", 0.1417, 0.6809, 0], ["B", "4h", 0.0193, 0.2884, 0.5], ["B", "4h", 0.0553, 0.565, 0.5], ["B", "4h", 0.0926, 0.9749, 0.5], ["B", "4h", 0.1302, 0.8192, 0.5], ["B", "4h", 0.2046, 0.2388, 0.5], ["B", "4h", 0.2446, 0.0793, 0.5]], "relaxed_in": "r²SCAN", "starting_structure": "a calculated one from the Open Quantum Materials Database"}, "ground_state": {"method": "r²SCAN", "program": "dft", "energy_above_hull_meV_per_atom": 0, "magnetic_order": "none"}, "notes_on_the_results": {"notes": ["In this method it is a semimetal, whose few free carriers depend on how the Fermi level is smeared. Their plasma energy comes out about 1.1 eV (1.1 along a, 1.2 along b and 1.0 along c), which is too rough to count as a value, and the plasmon gets none either.", "Up to 8 eV, the mean ε₂ of the transitions between bands has local peaks of 12 at 2.4 eV and 14 at 4.1 eV. It first reaches 1 at 0.50 eV.", "At 633 nm, depending on the polarisation, it reflects 42% along a, 40% along b and 38% along c, a contrast of 4 points.", "The absorption of a small sphere of it in water has no strong, clear peak between 0.5 and 5 eV, but rises to 37 μm² per μm³ by 5 eV. The sphere's plasmon needs ε₁ near −3.5 and a small ε₂.", "From 4.71 eV to 5.56 eV, ε₁ is negative for one polarisation and positive for another, and that is the widest of several such stretches. But to count as hyperbolic it has to be larger in size than ε₂ in both, and no such range is 0.05 eV wide. Within that stretch it comes nearest at 5.08 eV, where ε is 4.5 + 8.4i along a, 3.7 + 8.9i along b and −2.8 + 12i along c."]}, "run_times": {"this_property": ["r²SCAN single point with independent-particle optics (36 atoms, 180 k-points, 90-point k-mesh for the optics, 247 bands, k·p interpolation between the k-points): 56 s on 16 vCPUs (AMD EPYC)."]}}